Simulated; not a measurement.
{"formula": "Ba2SnBi4", "space_group": "I4/mmm", "property": "optical response and colour of a metal", "method": {"name": "r²SCAN+rVV10", "program": "dft", "known_error": "In our tests on 21 metals, its reflectance near 633 nm missed the measured one by 4 percentage points in the median, but by 19 to 28 in copper, TiN and AuAl₂, and in an earlier test by 38 in VN."}, "notes": ["The spectrum is that of independent particles, without local fields or spin–orbit coupling. The free electrons' damping isn't calculated, but taken as 0.1 eV. The transitions between bands are smeared by 0.1 eV, and their lifetimes, which would smooth peaks and dips, are left out.", "A reflectance is a flat surface's at normal incidence, and the colour is that of its mirror reflection in daylight. They and ε are means over polarisations. The film is free-standing and has that mean ε, and the sunlight is AM1.5G. The sphere is far smaller than the wavelength, and a value for a range is a mean over photon energy.", "The lowest plasmon is taken as the first energy at which ε₁ rises through zero with an ε₂ under 2, or under 5 if that zero is sharp. The strongest peak of energy loss can lie far higher. Over 8 eV ε₁ often grazes zero, so the plasmon can be many eV wide, and another zero could have counted. Its energy hasn't been tested against measurement."], "values": {"unscreened_plasma_energy_of_free_electrons_eV": 5.55, "least_unscreened_plasma_energy_over_polarisations_eV": 3.33, "polarisation_of_plasmon_and_onset": "across c", "lowest_plasmon_eV": 10.37, "interband_onset_eV": null, "reflectance_percent": {"450 nm": 58, "550 nm": 72, "633 nm": 74, "650 nm": 74}, "permittivity_at_633_nm": {"ε1": -13, "ε2": 11}, "interband_ε2": {"0.5 eV": 85, "0.75 eV": 42, "1 eV": 24, "1.25 eV": 18, "1.5 eV": 16, "2 eV": 9.9, "3 eV": 6.1, "5 eV": 4.6}, "plasmonic_quality_−ε1/ε2_at_633_nm": 1.2, "colour_CIELAB": {"L*": 87, "a*": -1, "b*": 11, "C*": 11}, "sunlight_absorbed_by_an_opaque_piece_percent": 27, "daylight_through_a_10_nm_film_percent": 40, "width_of_hyperbolic_range_eV": 0.0, "absorption_of_a_small_sphere_in_water_um2_per_um3": {"400 to 700 nm": 26, "700 to 1350 nm": 3.5}, "mean_interband_ε2_from_800_to_2500_nm": 31}, "structure": {"cell": {"a": 6.895, "c": 10.693}, "sites": [["Ba", "4c", 0, 0.5, 0], ["Sn", "2a", 0, 0, 0], ["Bi", "8f", 0.25, 0.25, 0.25]], "relaxed_in": "r²SCAN+rVV10", "starting_structure": "a calculated one from the Alexandria database"}, "ground_state": {"method": "r²SCAN+rVV10", "program": "dft", "energy_above_hull_meV_per_atom": 131, "magnetic_order": "none"}, "notes_on_the_results": {"notes": ["The free electrons' plasma energy is 5.55 eV (6.4 across c and 3.3 along c). The plasmon is given for light polarised across c, where the crystal conducts best. With the transitions between bands, the lowest plasmon lies at 10.37 eV, where that polarisation's ε₁ rises through zero and ε₂, with the free electrons' part, is 0.69.", "Up to 8 eV, the mean ε₂ of the transitions between bands has local peaks of 7.3 at 3.5 eV and 5.1 at 5.8 eV. For light polarised across c, the ε₂ of the transitions between bands is already over 1 at 0.3 eV, the lowest energy that is looked at, so no onset is given. A clear window, in which it stays under 1 just above the plasmon, is looked for only where the plasmon lies under 5 eV.", "At 633 nm, by axis, ε is −18 + 8.3i across c and −4.3 + 16i along c. Depending on the polarisation, it reflects 83% across c and 56% along c, a contrast of 27 points.", "Between 0.5 and 5 eV, a small sphere of it in water absorbs with its most prominent peak at 4.52 eV, where its cross-section for each volume is 101 μm² per μm³ and ε is −1.9 + 3.3i for the polarisation that absorbs most. The sphere's plasmon needs ε₁ near −3.5 and a small ε₂.", "From 2.58 eV to 3.48 eV, ε₁ is negative for one polarisation and positive for another. But to count as hyperbolic it has to be larger in size than ε₂ in both, and no such range is 0.05 eV wide. Within that stretch it comes nearest at 2.88 eV, where ε is −5.7 + 4.1i across c and 3.6 + 8.3i along c."]}, "run_times": {"this_property": ["r²SCAN+rVV10 single point with independent-particle optics (7 atoms, 245 k-points, 128 bands, k·p interpolation between the k-points): 2.7 min on 4 vCPUs (Intel Xeon)."]}}